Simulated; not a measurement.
{"formula": "Hf3CSe3", "space_group": "P2_1/m", "property": "relaxed structure and formation energy", "method": {"name": "r²SCAN", "program": "dft", "known_error": "On compounds other than oxides and halides in our tests, it missed measured formation enthalpies by 0.06 eV per atom and volumes by 1.6% on average. Its competing phases and elements may have used any of our builds. Put on one zero, their energies agreed within 0.13 meV per atom in nine of ten, but about one magnetic run in fifty ended in another state."}, "notes": ["A learned potential took the relaxation's first steps, and DFT finished it. No distortion of lower symmetry was looked for, except any that an order of spins or orbitals brings, so the crystal may be unstable against one.", "The values with spin–orbit coupling rest on a further run, with no atom moved. All the others leave it out.", "The hull is built from a list of measured and predicted phases of these elements, in the same method. Most of those were relaxed by a learned potential and then loosely by DFT, which in a few left the potential's cell as it was.", "In our tests the cohesive energies of 22 transition metals missed by 0.4 eV per atom on average, and a compound carries its elements' errors in proportion.", "The states at the Fermi level are averaged over about 0.1 eV.", "A label such as Hf1 counts that element's sites, in the structure's order.", "Our list of phases has no other structure of this formula, so none was compared."], "values": {"formation_energy_eV_per_atom": -1.384, "energy_above_hull_meV_per_atom": 29, "cohesive_energy_eV_per_atom": 6.28, "band_gap_eV": 0.0, "states_at_fermi_level_per_eV_per_atom": 0.2, "unenhanced_sommerfeld_coefficient_mJ_per_K2_per_mol_of_atoms": 0.48, "density_g_per_cm3": 9.58, "volume_Å3_per_atom": 19.42, "magnetic_order": "none", "formation_energy_with_spin_orbit_eV_per_atom": -1.381, "band_gap_with_spin_orbit_eV": 0.0, "states_at_fermi_level_with_spin_orbit_per_eV_per_atom": 0.2, "dimensions_of_bonding": 3, "is_polar": false, "nearest_neighbours_Å": {"Hf–C": 2.26, "Hf–Se": 2.62}, "neighbours": {"Hf1": "3 C (1 at 2.36 and 2 at 2.39 Å), 3 Se (1 at 2.76 and 2 at 2.78 Å) and 7 Hf at 3.07 to 3.37 Å [HfC₃Se₃ octahedron, angles 79 to 96°]", "Hf2": "1 C at 2.26 Å, 5 Se (2 at 2.63, 2 at 2.64 and 1 at 2.94 Å) and 4 Hf (2 at 3.27 and 2 at 3.37 Å) [HfCSe₅ octahedron, uneven bonds, angles 81 to 98°]", "Hf3": "2 C at 2.31 Å (100° apart), 4 Se (1 at 2.62, 1 at 2.64 and 2 at 2.86 Å) and 5 Hf (1 at 3.07, 2 at 3.27 and 2 at 3.36 Å) [HfC₂Se₄ octahedron, angles 77 to 100°]", "C": "6 Hf at 2.26 to 2.39 Å", "Se1": "4 Hf (2 at 2.64, 1 at 2.76 and 1 at 2.94 Å)", "Se2": "5 Hf (1 at 2.64, 2 at 2.78 and 2 at 2.86 Å)", "Se3": "3 Hf (1 at 2.62 and 2 at 2.63 Å)"}, "lowest_mixture_of_other_formulas": [{"formula": "Hf2CSe", "space_group": "P6_3/mmc", "share_of_atoms": 0.571, "formation_energy_eV_per_atom": -1.307, "structure_is_by_analogy": true}, {"formula": "HfSe2", "space_group": "P-3m1", "share_of_atoms": 0.429, "formation_energy_eV_per_atom": -1.554, "structure_is_from": "the Materials Project"}], "energy_above_that_mixture_meV_per_atom": 29}, "structure": {"cell": {"a": 7.443, "b": 3.553, "c": 10.285, "beta": 90.93}, "sites": [["Hf", "2e", 0.0946, 0.25, 0.3929], ["Hf", "2e", 0.1172, 0.25, 0.8415], ["Hf", "2e", 0.6818, 0.25, 0.3795], ["C", "2e", 0.119, 0.25, 0.6217], ["Se", "2e", 0.141, 0.25, 0.1267], ["Se", "2e", 0.6199, 0.25, 0.6317], ["Se", "2e", 0.6256, 0.25, 0.1272]], "relaxed_in": "r²SCAN", "before_relaxation": {"source": "a calculated one from the Alexandria database", "space_group": "P2_1/m", "cell": {"a": 7.469, "b": 3.552, "c": 10.309, "beta": 90.69}, "sites": [["Hf", "2e", 0.0955, 0.25, 0.3926], ["Hf", "2e", 0.1159, 0.25, 0.8401], ["Hf", "2e", 0.682, 0.25, 0.3806], ["C", "2e", 0.1184, 0.25, 0.6205], ["Se", "2e", 0.1439, 0.25, 0.1259], ["Se", "2e", 0.6192, 0.25, 0.6345], ["Se", "2e", 0.6258, 0.25, 0.1274]]}}, "notes_on_the_results": {"notes": ["Through its 3 C and 3 Se, Hf1 shares edges with 10 Hf, and corners with 6 Hf (Hf–C/Se–Hf 169 to 176°). Through its 1 C and 5 Se, Hf2 shares edges with 8 Hf, and corners with 2 Hf (Hf–C/Se–Hf 169 to 175°). Through its 2 C and 4 Se, Hf3 shares edges with 10 Hf, and corners with 4 Hf (Hf–C/Se–Hf 172 to 176°).", "The formation energy is relative to hcp Hf, graphite and trigonal Se.", "No lower state came from starting with parallel spins.", "It has no gap, as the valence and conduction bands overlap, by at least 0.31 eV.", "With spin–orbit coupling it has no gap, as the valence and conduction bands overlap by at least 0.29 eV. Without it there is none, as they overlap by at least 0.31 eV. The two overlaps come from different k-points, so a change in them needn't all be the coupling's."]}, "run_times": {"relaxation_and_ground_state": ["The learned potential PET-MAD, first guess at the structure, which DFT may not use (14 atoms): 9 s on 4 vCPUs (AMD EPYC).", "r²SCAN single point, 2 runs (14 atoms): 24 s (120 k-points, light settings) and 57 s (48 k-points, spin-polarised) on 4 vCPUs (Intel Xeon).", "r²SCAN single point, 3 runs (14 atoms): from 15 s to 31 s (both of those: 120 k-points, spin-polarised, light settings) on 16 vCPUs (Intel Xeon), summing to 70 s.", "r²SCAN relaxation (14 atoms, 144 k-points, 7 steps): 36 s on 16 vCPUs (Intel Xeon).", "r²SCAN single point with band energies, 3 runs (14 atoms, 168 k-points): from 30 s (bands at 69 k-points) to 57 s (bands at 252 k-points) on 16 vCPUs (Intel Xeon), summing to 2.0 min.", "r²SCAN single point with density of states (14 atoms, 72 k-points, 576-point k-mesh for the density of states): 47 s on 16 vCPUs (Intel Xeon).", "r²SCAN+SOC single point with density of states (14 atoms, 72 k-points, 576-point k-mesh for the density of states): 20 min on 16 vCPUs (Intel Xeon).", "r²SCAN+SOC single point with band energies (14 atoms, 72 k-points, bands at 16 k-points): 70 s on 16 vCPUs (Intel Xeon).", "Together these used 7.0 vCPU-hours."]}}